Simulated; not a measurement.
{"formula": "BaFeF5", "space_group": "P2_1/c", "property": "electric field gradients and quadrupole couplings", "method": {"name": "r²SCAN+U (U = 2.5 eV on Fe)", "program": "dft", "known_error": "In our tests on 74 crystals, none a known magnet or with a U, 83 quadrupole couplings lay typically 10% from the measured ones, but small ones can be far off, and in four salts with nearly degenerate d orbitals Fe's Mössbauer splittings were mostly 1.6 to 3 times too large."}, "notes": ["The gradients are for atoms at rest. Vzz is the tensor's principal value of largest size. A coupling is the size of eQVzz/h, for the isotope's tabulated quadrupole moment Q (Stone, IAEA, INDC(NDS)-0833, 2021). A site's number counts its element's sites in the structure's order.", "The gradients are those of the magnetic state, whose order, uneven filling of the orbitals or slight distortion can give a site a gradient or an asymmetry that the structure's symmetry forbids. Where it makes a site's atoms differ, the largest is given. An NQR line leaves out the hyperfine field of that order, which would split it.", "The remaining notes are on the crystal's structure and ground state.", "In our tests on five chlorides and bromides, the gap in r²SCAN with a U was up to 1.5 eV too narrow. We have tested no fluoride, whose gap may be several eV too narrow.", "r²SCAN+U can choose the wrong magnetic order, or give one to a crystal that really has none."], "caution": "Some of these results are doubtful; see the notes after them.", "values": {"sites": {"Ba1": {"Vzz_1e21_V_per_m2": 3.4, "asymmetry": 0.96, "Vzz_axis": "at 47° to its shortest bond (to F)", "isotope": "137Ba", "quadrupole_coupling_size_MHz": 19.4, "highest_NQR_line_MHz": 11.1}, "Ba2": {"Vzz_1e21_V_per_m2": 2.34, "asymmetry": 0.66, "Vzz_axis": "at 73° to its shortest bond (to F)", "isotope": "137Ba", "quadrupole_coupling_size_MHz": 13.3, "highest_NQR_line_MHz": 7.13}, "Fe1": {"Vzz_1e21_V_per_m2": -3.81, "asymmetry": 0.22}, "Fe2": {"Vzz_1e21_V_per_m2": -3.44, "asymmetry": 0.83}, "F1": {"Vzz_1e21_V_per_m2": 6.4, "asymmetry": 0.26}, "F2": {"Vzz_1e21_V_per_m2": 5.66, "asymmetry": 0.53}, "F3": {"Vzz_1e21_V_per_m2": 5.57, "asymmetry": 0.19}, "F4": {"Vzz_1e21_V_per_m2": 6.44, "asymmetry": 0.07}, "F5": {"Vzz_1e21_V_per_m2": 6.42, "asymmetry": 0.36}, "F6": {"Vzz_1e21_V_per_m2": 6.64, "asymmetry": 0.27}, "F7": {"Vzz_1e21_V_per_m2": 9.4, "asymmetry": 0.33}, "F8": {"Vzz_1e21_V_per_m2": 6.19, "asymmetry": 0.32}, "F9": {"Vzz_1e21_V_per_m2": 9.17, "asymmetry": 0.35}, "F10": {"Vzz_1e21_V_per_m2": 6.33, "asymmetry": 0.31}}}, "structure": {"cell": {"a": 9.549, "b": 7.926, "c": 14.385, "beta": 128.03}, "sites": [["Ba", "4e", 0.1668, 0.2133, 0.3547], ["Ba", "4e", 0.2747, 0.7158, 0.5448], ["Fe", "4e", 0.2877, 0.2074, 0.6595], ["Fe", "4e", 0.3099, 0.6914, 0.3156], ["F", "4e", 0.0674, 0.2142, 0.6339], ["F", "4e", 0.1221, 0.7239, 0.1507], ["F", "4e", 0.155, 0.5558, 0.333], ["F", "4e", 0.2144, 0.6202, 0.8467], ["F", "4e", 0.2296, 0.0464, 0.5418], ["F", "4e", 0.2288, 0.1156, 0.0508], ["F", "4e", 0.3768, 0.0206, 0.7807], ["F", "4e", 0.3888, 0.1553, 0.2969], ["F", "4e", 0.4623, 0.6957, 0.7877], ["F", "4e", 0.4963, 0.6845, 0.4816]], "relaxed_in": "r²SCAN+U (U = 2.5 eV on Fe)", "starting_structure": "a measured one from the Crystallography Open Database"}, "ground_state": {"method": "r²SCAN+U", "program": "dft", "energy_above_hull_meV_per_atom": 0, "magnetic_order": "ferrimagnetic"}, "notes_on_the_results": {"notes": ["Where the asymmetry is near 1, Vzz's sign and axis say little.", "The remaining notes are on the crystal's structure and ground state.", "Its opposed Fe moments are equal, as in an antiferromagnet, and it counts as ferrimagnetic only because no symmetry relates their sites."]}, "run_times": {"this_property": ["r²SCAN+U single point with electric field gradients (56 atoms, 48 k-points, spin-polarised): 2.2 min on 16 vCPUs (AMD EPYC)."]}}